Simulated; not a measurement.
{"formula": "GdC2", "space_group": "I4/mmm", "property": "relaxed structure and ground state", "method": {"name": "AM05", "program": "VASP 6.6.1", "in_general": "The crystal is relaxed with density functional theory in VASP, a plane-wave PAW code, using AM05, a GGA functional, with spin. DFT starts from a learned potential's guess (PET-MAD or PET-OMat) where that lies near the starting structure, and from the starting structure too where the guess goes far. A few collinear magnetic orders are tried wherever a moment survives, and the relaxation keeps the starting symmetry unless such an order lowers it. All this is at 0 K, for perfectly ordered crystals, without zero-point energy, spin–orbit coupling, a Hubbard U or long-range dispersion forces. VASP gives the energies, forces and stresses, and our own optimiser moves the atoms and the cell, with the stress corrected for the finite cutoff."}, "values": {"volume_Å3_per_atom": 13.99, "density_g_per_cm3": 7.17, "band_gap_eV": 0.0, "magnetic_order": "antiferromagnetic", "net_spin_moment_μB_per_formula_unit": 0.0, "largest_atomic_spin_moment_μB": 6.8}, "structure": {"cell": {"a": 3.676, "c": 6.214}, "sites": [["Gd", "2a", 0, 0, 0], ["C", "4e", 0, 0, 0.3954]], "relaxed_in": "AM05", "starting_structure": "a calculated one from the Materials Project", "before_relaxation": {"space_group": "I4/mmm", "cell": {"a": 3.723, "c": 6.265}, "sites": [["Gd", "2a", 0, 0, 0], ["C", "4e", 0, 0, 0.3968]]}}, "notes_on_the_results": {"notes": ["Relaxed GdC₂: space group I4/mmm, 3 atoms in the primitive cell, 13.99 Å³ per atom, 7.17 g/cm³", "Neighbours: Gd has 10 C (2 at 2.46 and 8 at 2.68 Å) and 4 Gd at 3.68 Å. C has 1 C at 1.30 Å and 5 Gd (1 at 2.46 and 4 at 2.68 Å).", "Elemental C couldn't be calculated in AM05, so there is no formation energy.", "Magnetism: antiferromagnetic, with no net moment. Spins are parallel out to 3.68 Å, and opposed in all of the Gd–Gd pairs at 4.05 Å and in none at 5.20 Å. The spins form alternating (001) layers, 3.1 Å apart. The moments within atomic spheres, whose radii are about 0.4 of each atom's shortest bond and so grow with it, are Gd ±6.80 μB.", "This is the lowest state found from seven collinear starts. On the structure relaxed from parallel spins, rougher runs with fewer k-points give the states these energies in meV per Gd, by the share of Gd–Gd pairs that are opposed: this order (none at 3.68 Å, all at 4.05 Å and none at 6.21 Å), −15.0; half at 3.68 Å, half at 4.05 Å and all at 6.21 Å, −7.3; half at 3.68 Å, half at 4.05 Å and none at 6.21 Å, −4.9; none at 3.68 Å, half at 4.05 Å and all at 6.21 Å, −0.7; all at 3.68 Å, half at 4.05 Å and none at 6.21 Å, −0.3; parallel, 0. With the full k-points, and relaxed only where that promised a gain, this state lies 14.3 meV per Gd below parallel spins. Relaxing this order promised next to no gain, so its structure is the one to which the parallel start relaxed. The list leaves out further states, from +3.4 up.", "Band gap (AM05): none, so it is a metal. The density of states at the Fermi level, averaged over about 0.1 eV, is 0.32 per eV per atom."]}, "run_times": {"this_calculation": ["VASP, AM05 single point, 9 runs (spin-polarised): from 19 s (3 atoms, 5×5×5 k-mesh, light settings) to 2.2 min (12 atoms, 144 k-points, light settings) on 16 vCPUs, summing to 9.1 min.", "The learned potential PET-OMat, finite-difference Hessian to precondition DFT's relaxation, 2 runs (3 atoms): 9 to 10 s each on 4 vCPUs (Intel Xeon).", "VASP, AM05 relaxation, 2 runs (3 atoms, spin-polarised, 3 steps): 40 s (432 k-points) and 94 s (2,400 k-points) on 16 vCPUs (Intel Xeon).", "VASP, AM05 single point with band energies (6 atoms, 1,200 k-points, bands at 138 k-points, spin-polarised): 3.1 min on 16 vCPUs (AMD EPYC).", "Together these used 3.9 vCPU-hours."]}}